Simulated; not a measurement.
{"formula": "Ni3Fe2Sb(PO4)6", "space_group": "R3", "property": "relaxed structure and formation energy", "method": {"name": "r²SCAN+U (U = 2.4 eV on Ni and 2.5 eV on Fe)", "program": "dft", "known_error": "On oxides and halides with a U in our tests, it missed measured formation enthalpies by 0.03 eV per atom and volumes by 1% on average. Its competing phases and elements may have used any of our builds. Put on one zero, their energies agreed within 0.13 meV per atom in nine of ten, but about one magnetic run in fifty ended in another state."}, "notes": ["A learned potential took the relaxation's first steps, and DFT finished it. No distortion of lower symmetry was looked for, except any that an order of spins or orbitals brings, so the crystal may be unstable against one.", "The values with spin–orbit coupling rest on a further run, with no atom moved and the spins started along c. All the others leave it out.", "The hull is built from a list of measured and predicted phases of these elements, in the same method. Most of those were relaxed by a learned potential and then loosely by DFT, which in a few left the potential's cell as it was.", "The energies of the metals with a U, and of O₂, F₂ and Cl₂, each have a shift that is fitted to measured formation enthalpies.", "The states at the Fermi level are averaged over about 0.1 eV.", "A label such as Ni1 counts that element's sites, in the structure's order.", "The formation energy is relative to Ni's fitted energy, Fe's fitted energy, rhombohedral Sb, black P (measured enthalpies usually start from red P or else from white P, which lies higher) and O₂'s fitted energy.", "r²SCAN+U can choose the wrong magnetic order, or give one to a crystal that really has none."], "caution": "Some of these results are doubtful; see the notes after them.", "structure": {"cell": {"a": 8.589, "c": 20.149}, "sites": [["Ni", "3a", 0, 0, 0], ["Ni", "3a", 0, 0, 0.2119], ["Ni", "3a", 0, 0, 0.4966], ["Fe", "3a", 0, 0, 0.3548], ["Fe", "3a", 0, 0, 0.864], ["Sb", "3a", 0, 0, 0.7118], ["P", "9b", 0.0049, 0.7069, 0.1043], ["P", "9b", 0.0385, 0.367, 0.2695], ["O", "9b", -0.0024, 0.8265, 0.4267], ["O", "9b", 0.01, 0.1793, 0.2858], ["O", "9b", 0.0022, 0.7965, 0.1671], ["O", "9b", 0.0126, 0.2042, 0.6676], ["O", "9b", 0.0087, 0.8356, 0.7804], ["O", "9b", 0.1315, 0.6714, 0.7078], ["O", "9b", 0.1488, 0.4583, 0.2102], ["O", "9b", 0.1655, 0.4829, 0.5931]], "relaxed_in": "r²SCAN+U (U = 2.4 eV on Ni and 2.5 eV on Fe)", "before_relaxation": {"source": "a calculated one from the Alexandria database", "space_group": "R3", "cell": {"a": 8.672, "c": 20.422}, "sites": [["Ni", "3a", 0, 0, 0], ["Ni", "3a", 0, 0, 0.2114], ["Ni", "3a", 0, 0, 0.4974], ["Fe", "3a", 0, 0, 0.3553], ["Fe", "3a", 0, 0, 0.8638], ["Sb", "3a", 0, 0, 0.7118], ["P", "9b", 0.0054, 0.7064, 0.1033], ["P", "9b", 0.0386, 0.3657, 0.2701], ["O", "9b", 0.0006, 0.8273, 0.4259], ["O", "9b", 0.0045, 0.1759, 0.2858], ["O", "9b", 0.0075, 0.7997, 0.1657], ["O", "9b", 0.0086, 0.2052, 0.6686], ["O", "9b", 0.0117, 0.8371, 0.7811], ["O", "9b", 0.1335, 0.6752, 0.7079], ["O", "9b", 0.1542, 0.4553, 0.2121], ["O", "9b", 0.1664, 0.4798, 0.5924]]}}, "values": {"formation_energy_eV_per_atom": -1.985, "energy_above_hull_meV_per_atom": 108, "band_gap_eV": 0.0, "states_at_fermi_level_per_eV_per_atom": 0.18, "unenhanced_sommerfeld_coefficient_mJ_per_K2_per_mol_of_atoms": 0.43, "density_g_per_cm3": 3.79, "volume_Å3_per_atom": 11.92, "magnetic_order": "ferrimagnetic", "kind_of_order_is_decided_in_this_method": false, "net_moment_μB_per_formula_unit": 5.0, "formation_energy_with_spin_orbit_eV_per_atom": -1.983, "band_gap_with_spin_orbit_eV": 0.0, "states_at_fermi_level_with_spin_orbit_per_eV_per_atom": 0.18, "dimensions_of_bonding": 3, "is_polar": true, "nearest_neighbours_Å": {"P–O": 1.48, "Sb–O": 1.92, "Ni–O": 1.94, "Fe–O": 1.97}, "neighbours": {"Ni1 and Ni2": "6 O at 1.94 to 2.12 Å [NiO₆ octahedron, angles 76 to 103°]", "Ni3": "6 O (3 at 1.94 and 3 at 2.04 Å) [NiO₆ octahedron, angles 78 to 98°]", "Fe1": "6 O (3 at 2.04 and 3 at 2.07 Å) [FeO₆ octahedron, angles 76 to 103°]", "Fe2": "6 O (3 at 1.97 and 3 at 2.22 Å) [FeO₆ octahedron, uneven bonds, angles 69 to 104°]", "Sb": "6 O (3 at 1.92 and 3 at 2.00 Å) [SbO₆ octahedron, angles 78 to 100°]", "P1 and P2": "4 O at 1.48 to 1.63 Å", "O1, O2 and O8": "1 P at 1.54 to 1.56 Å, 1 Ni at 2.04 to 2.12 Å and 1 Fe at 1.97 to 2.07 Å", "O3, O6 and O7": "1 P at 1.48 to 1.50 Å and 1 Ni at 1.94 to 1.98 Å (P–O–Ni 147 to 153°)", "O4": "1 P at 1.56 Å and 1 Sb at 1.92 Å (P–O–Sb 150°)", "O5": "1 P at 1.63 Å, 1 Sb at 2.00 Å and 1 Fe at 2.22 Å"}, "shortest_distances_of_other_pairs_Å": {"Ni–Fe": 2.74, "Fe–Sb": 3.07}, "lowest_mixture_of_other_formulas": [{"formula": "Ni3Fe4(PO4)6", "space_group": "P-1", "share_of_atoms": 0.438, "formation_energy_eV_per_atom": -2.129, "structure_is_from": "the Materials Project"}, {"formula": "FeSb3(PO4)6", "space_group": "R3", "share_of_atoms": 0.28, "formation_energy_eV_per_atom": -2.158, "structure_is_from": "Alexandria"}, {"formula": "Ni2P2O7", "space_group": "P2_1/c", "share_of_atoms": 0.255, "formation_energy_eV_per_atom": -2.1, "structure_is_from": "the Materials Project"}, {"formula": "NiSb2O6", "space_group": "P4_2/mnm", "share_of_atoms": 0.014, "formation_energy_eV_per_atom": -1.619, "structure_is_from": "the Materials Project"}, {"formula": "O2", "share_of_atoms": 0.014}], "energy_above_that_mixture_meV_per_atom": 108}, "notes_on_the_results": {"notes": ["Through its 6 O, each Ni shares a face with 1 Fe, and corners with 6 P. Through its 6 O, Fe1 shares faces with 2 Ni, and corners with 6 P. Through its 6 O, Fe2 shares faces with 1 Ni and 1 Sb, and corners with 6 P. Through its 6 O, Sb shares a face with 1 Fe, and corners with 6 P. Through its 4 O, each P shares corners with 3 Ni, 2 Fe and 1 Sb.", "No other structure of this formula was found to lie lower.", "The magnetic order is undecided, since the lowest states are too close to rank with confidence.", "Occupations of the d shells' natural orbitals, out of 1 for each spin, with U = 2.5 eV on Fe and 2.4 eV on Ni: Ni1, majority 1.00 × 2, 0.99, 0.97 × 2 and minority 1.00 × 3, 0.13 × 2; Ni2, majority 1.00 × 3, 0.98 × 2 and minority 1.00 × 2, 0.99, 0.12 × 2; Ni3, majority 1.00 × 3, 0.94 × 2 and minority 1.00 × 2, 0.99, 0.14 × 2; Fe1, majority 1.00, 0.99 × 4 and minority 0.21 × 2, 0.10 × 2, 0.06. Other sites are left out.", "The electrons with a U may settle in several states, and this is the lowest that a search found in this cell.", "Its Fermi level lies about 0.1 eV below a gap of about 1.1 eV, with 1 hole between them for every 36 atoms.", "The crystal comes out as a metal with its U, which suits insulators: a U favours moments, and an order of charges or orbitals that would open a gap can be missed."]}, "run_times": {"relaxation_and_ground_state": ["The learned potential PET-OMat, first guess at the structure, which DFT may not use (36 atoms): 16 s on 4 vCPUs (AMD EPYC).", "r²SCAN+U single point, 51 runs: from 12 s (36 atoms, 3×3×3 k-mesh, spin-polarised) to 3.9 min (36 atoms, 6×6×6 k-mesh, spin-polarised) on 16 vCPUs, summing to 40 min.", "r²SCAN+U single point, 2 runs (36 atoms, 16 k-points, spin-polarised, light settings): 23 to 32 s each on 4 vCPUs (Intel Xeon).", "r²SCAN+U search for the lowest filling of the orbitals, 2 runs (36 atoms, 9 k-points, spin-polarised, light settings): 72 s to 5.0 min each on 4 vCPUs (Intel Xeon).", "r²SCAN+U relaxation, 4 runs (spin-polarised): from 49 s (36 atoms, 98 k-points, 6 steps) to 2.0 min (72 atoms, 49 k-points, 8 steps) on 16 vCPUs, summing to 4.8 min.", "r²SCAN+U single point with band energies, 2 runs (36 atoms, 6×6×6 k-mesh, spin-polarised): 1.9 min (bands at 90 k-points) and 3.4 min (bands at 37 k-points) on 16 vCPUs.", "r²SCAN+U single point with density of states (36 atoms, 50 k-points, 400-point k-mesh for the density of states, spin-polarised): 58 s on 16 vCPUs (AMD EPYC).", "r²SCAN+U+SOC single point with density of states (36 atoms, 50 k-points, 400-point k-mesh for the density of states): 3.3 min on 16 vCPUs (AMD EPYC).", "Together these used 15 vCPU-hours."]}}